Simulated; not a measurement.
{"material": "PbHfO₃/PbSnO₃ on PbHfO₃(001)", "family": "junctions of perovskite oxides", "design": {"substrate": "PbHfO3", "face": "001", "first": "PbHfO3", "second": "PbSnO3"}, "junction": "PbHfO₃/PbSnO₃ on PbHfO₃(001)", "structure": "perovskite", "substrate": "PbHfO₃", "face": "(001)", "method": {"program": "dft", "version": "0.2.0 for most permittivities and relaxations of superlattices", "settings": "PAW at 520 eV. Each layer is relaxed in r²SCAN as a strained bulk crystal. Its band edges are those of a dielectric-dependent hybrid, which is PBE0 with its share of exact exchange set once to the inverse of the layer's electronic permittivity in r²SCAN. r²SCAN adds the shifts from a finer k-mesh and from spin–orbit coupling. The potentials at the atoms of an r²SCAN superlattice line up the two layers, whose middles are held while the interfaces relax, and the barriers are the mean of its two interfaces'."}, "check_against_measurements": {"summary": "The barrier for holes was compared with five measured junctions (Schafranek et al., 2011; Treske et al., 2015; Baniecki et al., 2017; Kim et al., 2019; Hoffmann et al., 2026), which are too few for a verdict. Two of the five are photoemission values that their authors think 0.3 and 0.4 eV too small, and two more junctions were left out since laboratories disagree. Its mean error was 0.58 eV in a value, more than the measured values' mean size of 0.34 eV, and 0.43 eV in a change between two junctions, which beats predicting no change (0.73 eV) only through one of the five. Two barriers calculated as 1.1 eV were measured as 0.16 and 0.30 eV, and one calculated as −0.54 eV as 0.15 eV. HSE06, which hadn't been chosen beforehand, did better on the same five, with 0.37 eV in a value and 0.16 eV in a change. The barrier for electrons did worse than predicting no change, with a mean error of 1.2 eV on six junctions, whose values were derived from valence offsets and gaps, or from tunnelling fits that their authors call underestimates (Kim et al., 2017 and 2019; Cho et al., 2021). Alloys and the gaps are unchecked.", "properties": {"barrier for holes": {"bar": "missed, with too few cases, an error in a change of 0.43 eV, against a bar of 0.35 and 0.73 for predicting no change, and an error in a value of 0.58 eV, against a bar of 0.17", "least_change_taken_as_resolved": "0.75 eV"}}, "failed": {"barrier for electrons": "an error in a change of 0.83 eV, against a bar of 0.13 and 0.27 for predicting no change"}}, "warnings": "An alloy is one small ordered cell, the interfaces are undoped, and the atoms don't vibrate. Whether a layer could be grown, or would relax its strain, separate or take another structure, is untested. Each bulk layer keeps a centre of inversion, so a ferroelectric is calculated unpolarised. The superlattice's free planes can polarise. In five junctions with a titanate, barring their moves in the plane changed the r²SCAN line-up by up to 0.05 eV. Relaxed in the DFT code's r²SCAN, eleven alloys' lattice constants lay from 0.1% below to 0.8% above the interpolated ones, so an alloy's strains can be out by that much. Two B cations in equal amounts are in rock-salt order, whose gap may be far from a random alloy's. The layers share an AO plane at one interface and a BO₂ plane at the other, and the barriers are the mean of the two. Those planes leave no charge even where the cations' valences differ, so any electron gas is left out.", "definitions": "The barrier for electrons is the second layer's conduction edge less the first's, and that for holes is the first's valence edge less the second's. Of the four methods, the last is the result, and the only one that the check against measurements speaks of. The substrate only sets the lattice in the plane. Strain is positive under tension, against a lattice that in an alloy is interpolated linearly between calculated ones.", "barriers_from_the_first_layer_into_the_second_eV": {"r²SCAN": {"electrons": -1.125, "holes": 0.205}, "HSE06": {"electrons": -1.135, "holes": 0.333}, "dielectric-dependent hybrid": {"electrons": -1.137, "holes": 0.332}, "that hybrid with spin–orbit coupling": {"electrons": -0.795, "holes": 0.337}}, "calculated_alignment": "staggered (type II)", "layers": [{"material": "PbHfO₃", "is_an_ordered_model_of_an_alloy": false, "strains_along_the_cell_vectors_in_the_plane_percent": [0.0, 0.0], "principal_strains_in_the_plane_percent": [0.0, 0.0], "strain_along_the_growth_percent": -0.1, "mean_bonds_A": {"Hf–O": 2.089}, "mean_B_O_B_angles_degrees": {"in the plane": 159.4, "across the plane": 159.1}, "electronic_permittivity_r2scan": 5.77, "share_of_exact_exchange": 0.173, "orbitals_of_the_edges_r2scan": {"valence": {"O 2p": 0.765, "Pb 6s": 0.226}, "conduction": {"O 2s": 0.151, "O 2p": 0.065, "Hf 5s": 0.009, "Hf 6s": 0.007, "Hf 5d": 0.074, "Pb 6p": 0.692}}, "gap_eV": {"r²SCAN": 3.124, "HSE06": 3.696, "dielectric-dependent hybrid": 3.843, "that hybrid with spin–orbit coupling": 3.484}, "structure_before_relaxing_A": {"symbols": ["O", "O", "O", "O", "O", "O", "O", "O", "O", "O", "O", "O", "Hf", "Hf", "Hf", "Hf", "Pb", "Pb", "Pb", "Pb"], "cell": [[5.814, 0.0, 0.0], [0.0, 5.814, 0.0], [0.0, 0.0, 8.222]], "positions": [[1.30815, 1.59885, -0.205556], [4.21515, 1.30815, 0.205556], [1.59885, 4.50585, -0.205556], [4.50585, 4.21515, 0.205556], [0.290692, 0.0, 2.0555], [2.616308, 2.907, 2.0555], [1.30815, 1.59885, 4.316556], [4.21515, 1.30815, 3.905444], [1.59885, 4.50585, 4.316556], [4.50585, 4.21515, 3.905444], [-0.290692, 0.0, 6.1665], [3.197692, 2.907, 6.1665], [0.0, 0.0, 0.0], [2.907, 2.907, 0.0], [0.0, 0.0, 4.111], [2.907, 2.907, 4.111], [2.907, 0.0, 2.0555], [0.0, 2.907, 2.0555], [2.907, 0.0, 6.1665], [0.0, 2.907, 6.1665]]}, "structure_after_relaxing_A": {"symbols": ["O", "O", "O", "O", "O", "O", "O", "O", "O", "O", "O", "O", "Hf", "Hf", "Hf", "Hf", "Pb", "Pb", "Pb", "Pb"], "cell": [[5.814, 0.0, 0.0], [0.0, 5.814, 0.0], [0.0, 0.0, 8.213996]], "positions": [[1.283316, 1.622323, 7.927614], [4.190316, 1.284677, 0.286381], [1.623684, 4.529323, 7.927614], [4.530684, 4.191677, 0.286381], [0.377226, 0.03562, 2.053499], [2.529774, 2.94262, 2.053499], [1.283316, 1.622323, 4.393379], [4.190316, 1.284677, 3.820616], [1.623684, 4.529323, 4.393379], [4.530684, 4.191677, 3.820616], [5.436774, -0.03562, 6.160497], [3.284226, 2.87138, 6.160497], [0.0, -0.0, 0.0], [2.907, 2.907, 0.0], [0.0, -0.0, 4.106998], [2.907, 2.907, 4.106998], [2.946276, -0.061024, 2.053499], [-0.039276, 2.845976, 2.053499], [2.867724, 0.061024, 6.160497], [0.039276, 2.968024, 6.160497]]}}, {"material": "PbSnO₃", "is_an_ordered_model_of_an_alloy": false, "strains_along_the_cell_vectors_in_the_plane_percent": [0.96, 0.96], "principal_strains_in_the_plane_percent": [0.96, 0.96], "strain_along_the_growth_percent": -1.22, "mean_bonds_A": {"Sn–O": 2.072}, "mean_B_O_B_angles_degrees": {"in the plane": 161.5, "across the plane": 157.9}, "electronic_permittivity_r2scan": 5.58, "share_of_exact_exchange": 0.179, "orbitals_of_the_edges_r2scan": {"valence": {"O 2p": 0.762, "Sn 5p": 0.006, "Pb 6s": 0.223}, "conduction": {"O 2s": 0.123, "O 2p": 0.278, "Sn 5s": 0.554, "Pb 6s": 0.044}}, "gap_eV": {"r²SCAN": 2.203, "HSE06": 2.894, "dielectric-dependent hybrid": 3.037, "that hybrid with spin–orbit coupling": 3.027}, "structure_before_relaxing_A": {"symbols": ["O", "O", "O", "O", "O", "O", "O", "O", "O", "O", "O", "O", "Sn", "Sn", "Sn", "Sn", "Pb", "Pb", "Pb", "Pb"], "cell": [[5.814, 0.0, 0.0], [0.0, 5.814, 0.0], [0.0, 0.0, 8.097687]], "positions": [[1.30815, 1.59885, -0.202454], [4.21515, 1.30815, 0.202454], [1.59885, 4.50585, -0.202454], [4.50585, 4.21515, 0.202454], [0.290684, 0.0, 2.024422], [2.616316, 2.907, 2.024422], [1.30815, 1.59885, 4.251297], [4.21515, 1.30815, 3.84639], [1.59885, 4.50585, 4.251297], [4.50585, 4.21515, 3.84639], [-0.290684, 0.0, 6.073265], [3.197684, 2.907, 6.073265], [0.0, 0.0, 0.0], [2.907, 2.907, 0.0], [0.0, 0.0, 4.048844], [2.907, 2.907, 4.048844], [2.907, 0.0, 2.024422], [0.0, 2.907, 2.024422], [2.907, 0.0, 6.073265], [0.0, 2.907, 6.073265]]}, "structure_after_relaxing_A": {"symbols": ["O", "O", "O", "O", "O", "O", "O", "O", "O", "O", "O", "O", "Sn", "Sn", "Sn", "Sn", "Pb", "Pb", "Pb", "Pb"], "cell": [[5.814, 0.0, 0.0], [0.0, 5.814, 0.0], [0.0, 0.0, 8.044721]], "positions": [[1.452627, 1.454415, 7.709826], [4.359627, 1.452585, 0.334896], [1.454373, 4.361415, 7.709826], [4.361373, 4.359585, 0.334896], [0.393003, -0.000818, 2.01118], [2.513997, 2.906182, 2.01118], [1.452627, 1.454415, 4.357256], [4.359627, 1.452585, 3.687465], [1.454373, 4.361415, 4.357256], [4.361373, 4.359585, 3.687465], [5.420997, 0.000818, 6.033541], [3.300003, 2.907818, 6.033541], [-0.0, -0.0, -0.0], [2.907, 2.907, -0.0], [0.0, -0.0, 4.022361], [2.907, 2.907, 4.022361], [2.999872, 0.000688, 2.01118], [-0.092872, 2.907688, 2.01118], [2.814128, -0.000688, 6.033541], [0.092872, 2.906312, 6.033541]]}}], "superlattice": {"thicknesses_A": {"PbHfO₃": 22.6, "PbSnO₃": 26.1}, "atoms_held": [1, 3, 6, 8, 11, 14, 17, 20, 23, 26, 29, 31, 34, 36, 39, 42, 45, 48, 51, 53, 56, 59, 63, 66, 70, 73, 76, 79, 82, 85, 89, 92, 95, 98, 102, 105, 108, 111, 115, 118], "structure_before_relaxing_A": {"symbols": ["O", "O", "O", "O", "O", "O", "O", "O", "O", "O", "O", "O", "O", "O", "O", "O", "O", "O", "O", "O", "O", "O", "O", "O", "O", "O", "O", "O", "O", "O", "O", "O", "O", "Hf", "Hf", "Hf", "Hf", "Hf", "Hf", "Hf", "Hf", "Hf", "Hf", "Hf", "Pb", "Pb", "Pb", "Pb", "Pb", "Pb", "Pb", "Pb", "Pb", "Pb", "Pb", "O", "O", "O", "O", "O", "O", "O", "O", "O", "O", "O", "O", "O", "O", "O", "O", "O", "O", "O", "O", "O", "O", "O", "O", "O", "O", "O", "O", "O", "O", "O", "O", "O", "O", "O", "O", "O", "O", "O", "Sn", "Sn", "Sn", "Sn", "Sn", "Sn", "Sn", "Sn", "Sn", "Sn", "Sn", "Sn", "Sn", "Pb", "Pb", "Pb", "Pb", "Pb", "Pb", "Pb", "Pb", "Pb", "Pb", "Pb", "Pb", "Pb"], "cell": [[5.814, 0.0, 0.0], [0.0, 5.814, 0.0], [0.0, 0.0, 48.733832]], "positions": [[1.283316, 1.622323, 48.44745], [1.283316, 1.622323, 7.927614], [1.283316, 1.622323, 16.14161], [4.190316, 1.284677, 8.500377], [4.190316, 1.284677, 16.714373], [1.623684, 4.529323, 48.44745], [1.623684, 4.529323, 7.927614], [1.623684, 4.529323, 16.14161], [4.530684, 4.191677, 8.500377], [4.530684, 4.191677, 16.714373], [0.377226, 0.03562, 2.053499], [0.377226, 0.03562, 10.267495], [0.377226, 0.03562, 18.481491], [2.529774, 2.94262, 2.053499], [2.529774, 2.94262, 10.267495], [2.529774, 2.94262, 18.481491], [1.283316, 1.622323, 4.393379], [1.283316, 1.622323, 12.607375], [1.283316, 1.622323, 20.821371], [4.190316, 1.284677, 3.820616], [4.190316, 1.284677, 12.034612], [4.190316, 1.284677, 20.248608], [1.623684, 4.529323, 4.393379], [1.623684, 4.529323, 12.607375], [1.623684, 4.529323, 20.821371], [4.530684, 4.191677, 3.820616], [4.530684, 4.191677, 12.034612], [4.530684, 4.191677, 20.248608], [5.436774, 5.77838, 6.160497], [5.436774, 5.77838, 14.374493], [3.284226, 2.87138, 6.160497], [3.284226, 2.87138, 14.374493], [3.284226, 2.87138, 22.588489], [0.0, 0.0, 0.0], [0.0, 0.0, 8.213996], [0.0, 0.0, 16.427992], [2.907, 2.907, 8.213996], [2.907, 2.907, 16.427992], [0.0, 0.0, 4.106998], [0.0, 0.0, 12.320994], [0.0, 0.0, 20.53499], [2.907, 2.907, 4.106998], [2.907, 2.907, 12.320994], [2.907, 2.907, 20.53499], [2.946276, 5.752976, 2.053499], [2.946276, 5.752976, 10.267495], [2.946276, 5.752976, 18.481491], [5.774724, 2.845976, 2.053499], [5.774724, 2.845976, 10.267495], [5.774724, 2.845976, 18.481491], [2.867724, 0.061024, 6.160497], [2.867724, 0.061024, 14.374493], [0.039276, 2.968024, 6.160497], [0.039276, 2.968024, 14.374493], [0.039276, 2.968024, 22.588489], [1.452627, 1.454415, 24.264774], [1.452627, 1.454415, 32.309495], [1.452627, 1.454415, 40.354216], [4.359627, 1.452585, 24.934565], [4.359627, 1.452585, 32.979286], [4.359627, 1.452585, 41.024007], [4.359627, 1.452585, 0.334896], [1.454373, 4.361415, 24.264774], [1.454373, 4.361415, 32.309495], [1.454373, 4.361415, 40.354216], [4.361373, 4.359585, 24.934565], [4.361373, 4.359585, 32.979286], [4.361373, 4.359585, 41.024007], [4.361373, 4.359585, 0.334896], [0.393003, 5.813182, 26.610849], [0.393003, 5.813182, 34.65557], [0.393003, 5.813182, 42.700291], [2.513997, 2.906182, 26.610849], [2.513997, 2.906182, 34.65557], [2.513997, 2.906182, 42.700291], [1.452627, 1.454415, 28.956925], [1.452627, 1.454415, 37.001646], [1.452627, 1.454415, 45.046367], [4.359627, 1.452585, 28.287134], [4.359627, 1.452585, 36.331855], [4.359627, 1.452585, 44.376576], [1.454373, 4.361415, 28.956925], [1.454373, 4.361415, 37.001646], [1.454373, 4.361415, 45.046367], [4.361373, 4.359585, 28.287134], [4.361373, 4.359585, 36.331855], [4.361373, 4.359585, 44.376576], [5.420997, 0.000818, 22.588489], [5.420997, 0.000818, 30.63321], [5.420997, 0.000818, 38.677931], [5.420997, 0.000818, 46.722652], [3.300003, 2.907818, 30.63321], [3.300003, 2.907818, 38.677931], [3.300003, 2.907818, 46.722652], [0.0, 0.0, 24.599669], [0.0, 0.0, 32.64439], [0.0, 0.0, 40.689111], [2.907, 2.907, 24.599669], [2.907, 2.907, 32.64439], [2.907, 2.907, 40.689111], [2.907, 2.907, -0.0], [0.0, 0.0, 28.62203], [0.0, 0.0, 36.666751], [0.0, 0.0, 44.711472], [2.907, 2.907, 28.62203], [2.907, 2.907, 36.666751], [2.907, 2.907, 44.711472], [2.999872, 0.000688, 26.610849], [2.999872, 0.000688, 34.65557], [2.999872, 0.000688, 42.700291], [5.721128, 2.907688, 26.610849], [5.721128, 2.907688, 34.65557], [5.721128, 2.907688, 42.700291], [2.814128, 5.813312, 22.588489], [2.814128, 5.813312, 30.63321], [2.814128, 5.813312, 38.677931], [2.814128, 5.813312, 46.722652], [0.092872, 2.906312, 30.63321], [0.092872, 2.906312, 38.677931], [0.092872, 2.906312, 46.722652]]}, "structure_after_relaxing_A": {"symbols": ["O", "O", "O", "O", "O", "O", "O", "O", "O", "O", "O", "O", "O", "O", "O", "O", "O", "O", "O", "O", "O", "O", "O", "O", "O", "O", "O", "O", "O", "O", "O", "O", "O", "Hf", "Hf", "Hf", "Hf", "Hf", "Hf", "Hf", "Hf", "Hf", "Hf", "Hf", "Pb", "Pb", "Pb", "Pb", "Pb", "Pb", "Pb", "Pb", "Pb", "Pb", "Pb", "O", "O", "O", "O", "O", "O", "O", "O", "O", "O", "O", "O", "O", "O", "O", "O", "O", "O", "O", "O", "O", "O", "O", "O", "O", "O", "O", "O", "O", "O", "O", "O", "O", "O", "O", "O", "O", "O", "O", "Sn", "Sn", "Sn", "Sn", "Sn", "Sn", "Sn", "Sn", "Sn", "Sn", "Sn", "Sn", "Sn", "Pb", "Pb", "Pb", "Pb", "Pb", "Pb", "Pb", "Pb", "Pb", "Pb", "Pb", "Pb", "Pb"], "cell": [[5.814, 0.0, 0.0], [0.0, 5.814, 0.0], [0.0, 0.0, 48.733832]], "positions": [[1.405341, 1.546307, 48.494313], [1.283316, 1.622323, 7.927614], [1.282174, 1.632829, 16.14246], [4.190316, 1.284677, 8.500377], [4.223225, 1.32416, 16.708364], [1.513323, 4.436838, 48.505832], [1.623684, 4.529323, 7.927614], [1.625644, 4.540847, 16.142733], [4.530684, 4.191677, 8.500377], [4.497811, 4.231005, 16.709293], [0.310778, 0.161793, 2.056276], [0.377226, 0.03562, 10.267495], [0.376011, 0.106755, 18.473745], [2.586355, 3.070157, 2.049706], [2.529774, 2.94262, 10.267495], [2.53013, 3.011762, 18.473641], [1.436739, 1.503278, 4.387633], [1.283316, 1.622323, 12.607375], [1.273648, 1.647894, 20.751073], [4.450102, 1.577865, 3.84893], [4.190316, 1.284677, 12.034612], [4.253577, 1.355738, 20.241783], [1.470453, 4.410821, 4.378925], [1.623684, 4.529323, 12.607375], [1.633579, 4.555093, 20.750692], [4.266569, 4.488822, 3.849977], [4.530684, 4.191677, 12.034612], [4.466812, 4.263261, 20.240574], [5.4677, 5.937936, 6.162049], [5.436774, 5.77838, 14.374493], [3.249478, 3.027878, 6.157072], [3.284226, 2.87138, 14.374493], [3.200196, 3.042663, 22.577042], [0.001467, -0.027853, 0.017544], [0.0, 0.0, 8.213996], [-0.007061, -0.011639, 16.419412], [2.907, 2.907, 8.213996], [2.912779, 2.895113, 16.419062], [-0.004439, -0.025958, 4.117291], [0.0, 0.0, 12.320994], [-0.003378, -0.042889, 20.509737], [2.911085, 2.879693, 4.111442], [2.907, 2.907, 12.320994], [2.910132, 2.864007, 20.509686], [2.953939, 5.564797, 2.046464], [2.946276, 5.752976, 10.267495], [2.933233, 5.621664, 18.48105], [5.759067, 2.654881, 2.03465], [5.774724, 2.845976, 10.267495], [5.787314, 2.714548, 18.481169], [2.859024, -0.174548, 6.127414], [2.867724, 0.061024, 14.374493], [0.050857, 2.732046, 6.128111], [0.039276, 2.968024, 14.374493], [0.067886, 2.684617, 22.591587], [1.403381, 1.523085, 24.30511], [1.452627, 1.454415, 32.309495], [1.461415, 1.458097, 40.360285], [4.413184, 1.52505, 24.876184], [4.359627, 1.452585, 32.979286], [4.410689, 1.519608, 40.999964], [4.40059, 1.53634, 0.279463], [1.504724, 4.430284, 24.305355], [1.454373, 4.361415, 32.309495], [1.446987, 4.36595, 40.361318], [4.309138, 4.431422, 24.876765], [4.361373, 4.359585, 32.979286], [4.313751, 4.424672, 41.000153], [4.311147, 4.427025, 0.276888], [0.347319, 5.97308, 26.6094], [0.393003, 5.813182, 34.65557], [0.364206, 5.964134, 42.690646], [2.559873, 3.06619, 26.609253], [2.513997, 2.906182, 34.65557], [2.546223, 3.060618, 42.691953], [1.451197, 1.469463, 28.92847], [1.452627, 1.454415, 37.001646], [1.414751, 1.523273, 45.002688], [4.429916, 1.535648, 28.324038], [4.359627, 1.452585, 36.331855], [4.407829, 1.528689, 44.416691], [1.455823, 4.376408, 28.928454], [1.454373, 4.361415, 37.001646], [1.505434, 4.433331, 45.000925], [4.291365, 4.442458, 28.324082], [4.361373, 4.359585, 36.331855], [4.318212, 4.430934, 44.412928], [5.521828, 0.135176, 22.577318], [5.435408, 0.110382, 30.634659], [5.420997, 0.000818, 38.677931], [5.507057, 0.144328, 46.705126], [3.285609, 3.017254, 30.634679], [3.300003, 2.907818, 38.677931], [3.254487, 3.087408, 46.719014], [-0.002113, -0.021244, 24.593115], [0.0, 0.0, 32.64439], [-0.005473, -0.002352, 40.679114], [2.909733, 2.88589, 24.592827], [2.907, 2.907, 32.64439], [2.912707, 2.903499, 40.680133], [2.906013, 2.894243, 0.020778], [-0.006515, -0.01932, 28.626028], [0.0, 0.0, 36.666751], [0.004992, -0.010118, 44.697954], [2.913644, 2.887653, 28.626006], [2.907, 2.907, 36.666751], [2.905933, 2.894306, 44.704889], [2.97304, -0.198463, 26.600385], [2.999872, 0.000688, 34.65557], [2.981508, -0.168283, 42.7013], [5.748329, 2.70868, 26.600851], [5.721128, 2.907688, 34.65557], [5.736946, 2.74666, 42.700116], [2.838909, 5.592172, 22.59068], [2.818957, 5.677104, 30.62456], [2.814128, 5.813312, 38.677931], [2.847967, 5.596852, 46.713253], [0.088007, 2.770009, 30.624646], [0.092872, 2.906312, 38.677931], [0.064656, 2.696077, 46.720338]]}}, "run_times": ["r²SCAN relaxation of a strained layer in the DFT code, 4 runs (20 atoms): 43 to 106 s each on 16 vCPUs (AMD EPYC, Intel Xeon).", "r²SCAN bands and permittivity of a strained layer in the DFT code, 2 runs (20 atoms): 62 to 128 s each on 16 vCPUs (AMD EPYC, Intel Xeon).", "r²SCAN, HSE06, dielectric-dependent hybrid and spin–orbit levels of a strained layer in the DFT code, 2 runs (20 atoms): 195 to 241 s each on 16 vCPUs (AMD EPYC, Intel Xeon).", "r²SCAN relaxation of the superlattice (120 atoms): 1,092 s on 16 vCPUs (Intel Xeon)."]}